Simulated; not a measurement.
{"formula": "BaGd2O4", "space_group": "Pnma", "property": "core-level binding energy in X-ray photoemission", "of": {"line": "O 1s"}, "method": {"name": "HSE06 without the valence electrons' spin–orbit coupling, with a core electron taken out of one atom in a supercell of 84 atoms, and the valence electrons relaxed (ΔSCF)", "program": "dft", "known_error": "In our tests without moments, this calculation in HSE06 missed 25 measured lines of B to Ti by 0.45 eV on average, mostly on the low side."}, "notes": ["The spins were started in the crystal's antiferromagnetic order.", "The hole leaves the supercell charged. The DFT code adds 0.39 eV for its periodic images, with the electrons' permittivity of 4.6 to 4.8 that it gives in PBEsol.", "Counted from the valence band's top, an energy tells as much of that top as of the atom's charge, and a spectrum that is counted from the Fermi level would lie higher.", "The sites of O are numbered as the structure lists them, and a value without a site is the mean over its atoms.", "The energies are the calculation's own, with no measured line to set their scale. In the supercell, the DFT code's search for a lower state of the electrons was off. Satellites, vibrations and surfaces are left out.", "The remaining notes are on the crystal's structure and ground state.", "The gap in r²SCAN is typically 20 to 30% too narrow, by our tests.", "r²SCAN can choose the wrong magnetic order, or give one to a crystal that really has none."], "values": {"binding_energy_from_the_valence_band_top_eV": 525.89, "binding_energy_from_the_valence_band_top_by_site_eV": {"O1": 525.87, "O2": 526.02, "O3": 525.8, "O4": 525.86}, "counted_from": "the valence band's top"}, "structure": {"cell": {"a": 10.499, "b": 3.514, "c": 12.26}, "sites": [["Ba", "4c", 0.2475, 0.25, 0.1484], ["Gd", "4c", 0.0759, 0.25, 0.3887], ["Gd", "4c", 0.0773, 0.25, 0.8898], ["O", "4c", 0.071, 0.25, 0.575], ["O", "4c", 0.2897, 0.25, 0.836], ["O", "4c", 0.3817, 0.25, 0.5187], ["O", "4c", 0.4826, 0.25, 0.2829]], "relaxed_in": "r²SCAN", "starting_structure": "a calculated one from the Materials Project"}, "ground_state": {"method": "r²SCAN", "program": "dft", "energy_above_hull_meV_per_atom": 0, "magnetic_order": "antiferromagnetic"}, "notes_on_the_results": {"notes": ["The same calculation in plain r²SCAN gives a mean of 527.39 eV. Part of that difference is the core's own, and alike in all of the element's crystals.", "The remaining notes are on the crystal's structure and ground state.", "An estimate puts this formula's other structure higher. It rests on a stored DFT result in the DFT code's r²SCAN."]}, "run_times": {"this_property": ["HSE06 single point (28 atoms, 12 k-points, spin-polarised): 70 s on 16 vCPUs (AMD EPYC).", "PBEsol DFPT permittivity and Born charges with their ground state (28 atoms, 24 k-points, 128-point k-mesh for the field's response in a reduced basis, spin-polarised): 7.7 min on 16 vCPUs (AMD EPYC).", "pydefect, image-charge correction: 2 s on 4 vCPUs (AMD EPYC).", "HSE06 ΔSCF core-level binding energy from a ground state and a core-hole run, 4 runs (84 atoms, 4 k-points, spin-polarised): 32 to 80 min each on 32 vCPUs, summing to 4.0 h.", "r²SCAN single point (28 atoms, 12 k-points, spin-polarised): 27 s on 4 vCPUs (AMD EPYC).", "r²SCAN ΔSCF core-level binding energy from a ground state and a core-hole run, 4 runs (84 atoms, 4 k-points, spin-polarised): 3.7 to 4.8 min each on 16 vCPUs (AMD EPYC), summing to 17 min.", "Together these used 134 vCPU-hours."]}}